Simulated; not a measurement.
{"formula": "Cu2InAlSe2S2", "space_group": "C2", "property": "band gap", "method": {"name": "HSE06, without phonons or spin–orbit coupling, but for the values that name the coupling", "program": "dft", "known_error": "In our tests on 80 compounds of Cu or Ag, HSE06 missed the measured gap by 0.35 eV on average, and was usually too narrow."}, "values": {"band_gap_eV": 1.74, "gap_type": "direct", "valence_top_at": "Γ", "conduction_bottom_at": "Γ", "least_direct_gap_eV": 1.74, "band_gap_with_spin_orbit_eV": 1.73}, "structure": {"cell": {"a": 7.822, "b": 11.091, "c": 5.544, "beta": 134.79}, "sites": [["Cu", "2a", 0, 0, 0], ["Cu", "2b", 0, 0.7211, 0.5], ["In", "2a", 0, 0.4868, 0], ["Al", "2b", 0, 0.2294, 0.5], ["Se", "4c", 0.2315, 0.8518, 0.9993], ["S", "4c", 0.2331, 0.1162, 0.4779]], "relaxed_in": "r²SCAN", "starting_structure": "a calculated one from the Open Quantum Materials Database"}, "ground_state": {"method": "r²SCAN", "program": "dft", "energy_above_hull_meV_per_atom": 45, "band_gap_eV": 0.93, "magnetic_order": "none"}, "notes_on_the_results": {"notes": ["The gap with spin–orbit coupling is HSE06's, less the 0.01 eV that the coupling takes from the gap in r²SCAN on this structure."]}, "run_times": {"this_property": ["HSE06 single point with band energies (8 atoms, 112 k-points, bands at 2 k-points): 2.5 min on 16 vCPUs (AMD EPYC).", "r²SCAN+SOC single point with band energies (8 atoms, 96 k-points, with a search for the band edges): 2.4 min on 16 vCPUs (AMD EPYC).", "Together these used 77 vCPU-minutes.", "Of these, the runs added for a study of the band edges with spin–orbit coupling used 38 vCPU-minutes."]}}